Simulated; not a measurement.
{"property": "adsorption energy", "adsorbate": "AlMe2(OiPr)", "adsorbate_name": "isopropoxodimethylaluminium", "adsorbate_formula": "C5H13AlO", "surface": "bare NiSi(010), in the setting Pnma, whose b is the shortest axis", "series": ["Adsorption of compounds of Al on bare NiSi(010), in the setting Pnma, whose b is the shortest axis, changing the ligands", "Adsorption of AlMe2(OiPr) on bare silicides and aluminides, changing the compound"], "definition": "The energy of the slab with one adsorbate, less those of the relaxed clean slab and the free adsorbate, so that a negative one means binding. It has no zero-point, thermal or spin–orbit term.", "method": "Plane-wave PAW DFT, with a dipole correction and Gaussian smearing of 0.2 eV, extrapolated to none. r²SCAN+rVV10 relaxed the slabs at a cutoff of 570 eV with a shifted 2×2 mesh. rev-vdW-DF2 and vdW-DF2 each relaxed the lowest structure and its references again, with no search of its own (so a looser form may be lower in it) and with the slab scaled to its own lattice, at 510 eV (570 for vdW-DF2). The free adsorbate is in a box, at Γ with 0.01 eV of smearing, relaxed from a conformer that the learned potential OrbMol chose. The DFT code's cutoffs are the middle of a smooth edge, and its single points have its search for lower electronic states. The slab's runs have no spin.", "slab": "The slab was cut from the bulk crystal, with 5 atomic layers. The lowest 2 are held at the bulk's places. Its pattern was then repeated in a wider cell. Its cell has 80 Ni and 80 Si, and one adsorbate on one side, which is 0.44 per nm².", "search": "The learned potential PET-MAD with D3 and another learned potential proposed poses from 240 starts and 48 further moves. DFT took a few steps in 13 trials, and went on to relax 6. The search was for the whole molecule, and didn't look for its reactions, whose products may lie much lower. Starts were put in contact, so a barrier may lie between the gas and a structure here.", "known_errors": "This sort of face wasn't checked against measurements. On others r²SCAN+rVV10 mostly bound small adsorbates too strongly, with mean errors of 23% for atoms, radicals and CO on bare metals, 31% for other molecules there and 41% on bare conducting compounds. Against the RPA on its own structures, on Cu, Ru, Mo and TiN, r²SCAN+rVV10 bound molecules more strongly by 0.42 eV on average (44%, in 38 cases), and atoms and radicals by 0.45 eV (12%, in 17). rev-vdW-DF2 did so by 21% and 13%. In 70 random cases, two searches that were at least as thorough as this one differed by over 0.05 eV in five (by up to 1.2 eV, or about 50%), and in a sixth only one of them found a minimum with the molecule whole. So a lower structure is missed in a few per cent or more. In 25 cases, 1.3 to 2 times the area moved the energy by 0.02 eV on average (1%), and 0.19 at most. On ten metallic faces two more held layers moved CO's and O's energies by 0.06 eV on average (2%), and by 0.13 at most.", "notes": ["This five-layer slab takes a (1×2) distortion of up to 0.5 Å, which is calculated and not a measured one, and an adsorbate can change it.", "The energies count from a single molecule, but its vapour can be largely dimers or larger clusters, from which it would bind less strongly.", "The energies here count from a higher, metastable form."], "adsorption_energy_eV": {"r²SCAN+rVV10": -2.73, "rev-vdW-DF2": -2.34, "vdW-DF2": -1.44}, "agreement": "The 3 functionals agree on the sign. They span 1.29 eV, or 47% of r²SCAN+rVV10's value.", "lower_product_from_another_start": {"about": "So in r²SCAN+rVV10 the whole adsorbate is at best metastable. The barrier to this wasn't calculated and may be high, and other products may lie lower.", "binding": "It is split into C4H10AlO (bonded to the surface's Ni and Si) and CH3 (bonded to the surface's Si). Within the adsorbate 1 Al–C bond opened.", "energy_from_the_same_zero_eV": {"r²SCAN+rVV10": -3.64, "rev-vdW-DF2": -3.19, "vdW-DF2": -1.97}}, "log10_of_the_desorption_rate_per_s": {"about": "Only an estimate, which takes the binding energy for the barrier. Its prefactor of 1e16 per second is assumed, and could be off by two or three powers of ten. Each 0.1 eV of error in the energy is about another, and r²SCAN+rVV10 mostly binds too strongly, so the true rate is probably higher, and may lie outside the range. A reaction may come first.", "150 °C": {"r²SCAN+rVV10": -17, "range_over_the_functionals": [-17, -1]}, "300 °C": {"r²SCAN+rVV10": -8, "range_over_the_functionals": [-8, 3]}}, "in_r²SCAN+rVV10": {"geometry": {"about": "A bond here is a distance within 0.4 Å of the sum of two covalent radii, or 0.3 Å with H.", "binding": "Its Al is bonded to 2 Ni of the surface; its O is bonded to 1 Si of the surface; 1 of its C is bonded to 1 Ni of the surface.", "bonds_to_the_surface": {"adsorbate Al (which had bonds to 2 C and 1 O) to surface Ni": {"ang": [2.4, 2.6], "bond_index_ICOBI": [0.34, 0.17]}, "adsorbate O (which had bonds to 1 C and 1 Al) to surface Si": {"ang": [1.75], "bond_index_ICOBI": [0.58]}, "adsorbate C (which had bonds to 1 Al and 3 H) to surface Ni": {"ang": [2.3], "bond_index_ICOBI": [0.13]}}, "height_of_its_lowest_O_over_the_outermost_Ni_and_Si_ang": 1.69, "its_most_changed_bonds_free_and_adsorbed_ang": {"Al–O": [[1.698, 1.904]], "Al–C": [[1.94, 2.024], [1.949, 1.955]], "C–O": [[1.416, 1.476]]}, "largest_move_in_the_slab_but_for_H_ang": {"Ni": 0.38}, "shortest_distance_to_its_periodic_images_ang": 9.0}, "parts_of_the_energy_eV": {"straining_the_slab": 0.32, "straining_the_adsorbate": 1.51, "joining_the_two_in_those_shapes": -4.56}, "rVV10's_term_within_the_whole_eV": -0.64, "bader_charges_e": {"net_on_the_adsorbate's_atoms": -0.05, "at_its_closest_bonds_before_and_after": {"adsorbate O (which had bonds to 1 C and 1 Al)": [-1.43, -1.5], "surface Si": [0.27, 0.92], "adsorbate Al (which had bonds to 2 C and 1 O)": [2.4, 2.35], "adsorbate C (which had bonds to 1 Al and 3 H)": [-0.76, -0.76]}}, "dipole_of_the_free_adsorbate_debye": 0.88, "work_function_clean_and_covered_eV": [4.8, 4.32], "d_band_centre_of_the_clean_site_from_the_fermi_level_eV": {"Ni": -1.94}, "other_relaxed_structures": [{"binding": "Its Al is bonded to 2 Ni of the surface; its O is bonded to 1 Si of the surface; 1 of its C is bonded to 1 Ni of the surface.", "closest_bonds": ["adsorbate Al (which had bonds to 2 C and 1 O) to surface Ni, 2.43 Å", "adsorbate O (which had bonds to 1 C and 1 Al) to surface Si, 1.76 Å"], "energy_from_the_same_zero_eV": -2.62}, {"binding": "Its O is bonded to 1 Si of the surface; its Al is bonded to 1 Si of the surface. Within the slab 8 Ni–Si bonds opened and 8 Ni–Si bonds formed.", "closest_bonds": ["adsorbate O (which had bonds to 1 C and 1 Al) to surface Si, 1.74 Å", "adsorbate Al (which had bonds to 2 C and 1 O) to surface Si, 2.51 Å"], "energy_from_the_same_zero_eV": -2.6}], "structure": {"about": "In Å, from the slab's nearest atom, with z along the outward normal.", "cell_ang": [[15.057, 0.0, 0.0], [-1.294, 15.001, 0.0], [0.0, 0.0, 31.0]], "adsorbate": ["Al -1.94 -0.05 2.01", "C -3.03 -1.67 2.55", "H -3.31 -1.19 3.50", "H -2.39 -2.53 2.77", "H -3.99 -2.07 2.20", "C -1.96 1.35 3.37", "H -2.96 1.78 3.45", "H -1.28 2.17 3.13", "H -1.69 0.97 4.37", "C 0.49 -1.94 3.53", "C 0.98 -0.93 2.52", "C 1.56 0.32 3.14", "O -0.15 -0.58 1.65", "H 1.33 -2.25 4.17", "H 0.10 -2.83 3.04", "H -0.28 -1.51 4.17", "H 1.72 -1.40 1.85", "H 1.83 1.05 2.36", "H 0.83 0.79 3.81", "H 2.46 0.08 3.70"], "nearest_atoms_of_the_slab": ["Si 0.00 0.00 0.00", "Ni -3.44 -1.34 0.31", "Ni -2.21 0.85 -0.21", "Ni 2.54 -3.42 -0.01", "Si -3.43 -3.59 -0.19", "Ni -5.62 -2.89 -0.16", "Si 3.77 0.06 -0.01", "Si 0.35 -3.73 -0.01", "Ni 0.08 2.26 -0.06", "Ni 0.57 -1.81 -1.42", "Si -4.55 0.69 -0.08", "Si -1.78 -1.07 -1.39", "Si 2.87 -1.73 -1.45", "Ni 1.87 0.46 -1.33", "Ni 4.77 -2.06 -0.12", "Si -3.53 3.14 -0.07", "Si -1.06 4.30 -0.06"]}}, "as_the_other_functionals_relaxed_it": {"rev-vdW-DF2": {"lattice_longer_by_percent": 0.9, "bond_from_its_Al_to_Ni_ang": 2.43}, "vdW-DF2": {"lattice_longer_by_percent": 4.0, "binding": "Its O is bonded to 1 Si of the surface; its Al is bonded to 1 Ni of the surface.", "bond_from_its_O_to_Si_ang": 1.79, "clean_slab's_largest_move_from_r²SCAN+rVV10's_scaled_one_ang": 0.5}}, "orbital_levels_from_the_vacuum_eV": {"about": "An empty level within 1.2 eV of the vacuum is left out.", "r²SCAN+rVV10": {"free_adsorbate": {"highest_filled": -6.43}}}, "runs_below": "They are those on the slab with its adsorbate, and any that ran out of memory. The references' had like inputs, and are left out with their warnings. The first steps were stopped after six on purpose, which the DFT code can call a failure.", "run_times": ["run in the DFT code that needed more memory: 39 s on 8 vCPUs (AMD EPYC).", "relaxations with a learned potential, and not DFT (180 atoms): 52 s on one shared H100.", "search for poses with the learned potential PET-MAD-S 1.6.0 and D3 (180 atoms): 2,157 s on 16 vCPUs (Intel Xeon).", "r²SCAN+rVV10 first steps from several poses in the DFT code, 4 runs (180 atoms): 996 to 5,526 s each on 16 vCPUs (AMD EPYC, Intel Xeon).", "r²SCAN+rVV10 relaxation, 6 runs (180 atoms): 629 to 1,501 s each on 16 vCPUs (AMD EPYC, Intel Xeon).", "r²SCAN+rVV10 single point, 4 runs (180 atoms): 394 to 1,054 s each on 16 vCPUs (AMD EPYC, Intel Xeon).", "rev-vdW-DF2 relaxation, 2 runs (180 atoms): 1,524 to 2,132 s each on 16 vCPUs (Intel Xeon).", "rev-vdW-DF2 single point, 2 runs (180 atoms): 314 to 346 s each on 16 vCPUs (Intel Xeon).", "vdW-DF2 relaxation, 2 runs (180 atoms): 803 to 1,251 s each on 16 vCPUs (AMD EPYC, Intel Xeon).", "vdW-DF2 single point, 2 runs (180 atoms): 210 to 263 s each on 16 vCPUs (Intel Xeon)."]}